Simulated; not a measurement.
{"subject": "Segregation of S to the coincidence interface of Mo(110) with Ti(0001)", "series": ["Guests at the coincidence interface of Mo(110) with Ti(0001), in which the guest changes", "S at the interfaces of Mo (bcc), in which the other material or the faces that meet changes"], "method": "Plane-wave PAW r²SCAN, at a cutoff of 450 eV, with no spin–orbit coupling, zero-point energy or entropy. The periodic cell has 146 sites and one guest for every 1.05 nm² of the interface, 7.7 Å from its images. Its size is fixed, and its second interface, whose atoms are held, is 13.4 Å away across the Mo. The learned potential PET-MAD proposed forms at the interface from 108 starts. r²SCAN relaxed 5 of those forms, mostly the likeliest to be lowest. The perfect crystal, in a cell of 128 sites, was searched likewise. The starts had the guest both on sites and in holes, and an atom that it replaces goes to the perfect crystal. A guest beside a vacancy wasn't tried, and a large one may lie lower there. Nor was it tried on the sites of the Ti or inside that, where it may lie lower. Relaxations ran to 0.015 eV/Å, looser than the program's default, on 3 k-points with a Gaussian smearing of 0.25 eV. Each energy is a single point on 24 k-points, at a smearing of 0.15 eV, with a search for lower electronic states, extrapolated to no smearing. In those the program solves a few k-points and interpolates to the rest, which isn't its default, and the search's trials take a coarser mesh. The other cells' meshes are about as dense. The other methods are such single points on r²SCAN's lowest structures, scaled to their own volume of Mo: PBEsol (330 eV, lengths × 0.9932) and RPBE (330 eV, lengths × 1.008). Neighbours are an element's atoms up to 1.25 times as far as its nearest. A Bader charge is left out where the program warned that the basins are ill-defined. A segregation energy is a form's energy less that of the guest's lowest form in the perfect crystal, so a negative one means that the interface binds it. Whether the guest would dissolve or precipitate isn't tested.", "known_errors": "In our tests on 6 cases at interfaces, twice the area moved the lowest segregation energy by 0.04 eV on average (8% of the mean size, and at most 0.11 eV), and the change in the work of separation by 0.07 eV on average (8% of the mean size, and at most 0.18 eV). Harder searches on other potentials found a form over 0.05 eV lower, in the bulk or at the interface, in none of 20 random cases, and on the faces in 4 of 20. None of those tests had a compound wire or SiO2. ", "lab_check": "Too few measurements could be compared to pass or fail our segregation energies at interfaces. Against the only one, a loosely measured enthalpy at Al's interface with Al₂O₃, r²SCAN bound the guest too weakly, by 57% of the measured size.", "clean_interface": {"method": "r²SCAN", "surface_cells_of_wire_and_partner": [15, 14], "angle_between_their_shortest_lattice_vectors_deg": 0.4, "wire_strain_percent": 0, "partner_principal_strains_percent": [1.4, -0.6], "wire_thickness_A": 13.4, "partner_thickness_A": 9.2, "wire_atoms_in_a_full_layer": 15, "wire_atoms_added_at_the_interface": 0, "wires_outer_layers": [{"atoms": 15, "spacing_from_the_partners_first_layer_A": 2.27}], "pairs_across_the_interface": {"Mo-Ti": {"shortest_A": 2.65, "within_3.77_A": {"pairs_per_nm2": 53.2, "mean_A": 3.0}}}, "work_of_separation_J_m2": 4.78, "work_of_parting_one_layer_within_the_wire_J_m2": 5.77, "partner": "Every layer of it has distorted, by 0.18 to 0.34 Å.", "found_by": "learned potentials' searches over translations and the number of the wire's atoms, with the lowest forms relaxed in r²SCAN. The orientation and termination were chosen, and the interface was kept sharp."}, "in_the_perfect_crystal": [{"form": "in place of Mo", "r²SCAN": {"site_without_the_guest": {"neighbours": "14 Mo at a mean 2.91 Å", "Voronoi_volume_A3": 15.6}, "guest_to_neighbours_A": {"Mo": [2.56, 2.56, 2.59, 2.6, 2.84, 2.85, 2.88, 2.89, 2.96, 3.16, 3.19]}, "guest_Voronoi_volume_A3": 15.5, "largest_move_of_the_host_A": 0.04, "guest_Bader_charge_e": -1.05, "guest_Hirshfeld_moment_muB": 0.0}, "PBEsol": {"guest_Hirshfeld_moment_muB": 0.0}, "RPBE": {"guest_Hirshfeld_moment_muB": 0.0}}], "at_the_interface": [{"form": "interstitial, 0.7 Å from the plane, towards the Ti", "such_places_per_nm2": 0.95, "r²SCAN": {"nearest_site_of_the_clean_cell_A": 1.35, "guest_to_neighbours_A": {"Ti": [2.36, 2.38, 2.49, 2.5, 2.56], "Mo": [2.45, 2.56, 2.8, 2.97]}, "guest_Voronoi_volume_A3": 13.0, "largest_move_of_the_host_A": 1.12, "guest_Hirshfeld_moment_muB": 0.01, "segregation_energy_eV": -3.81}, "PBEsol": {"guest_Hirshfeld_moment_muB": 0.0}, "RPBE": {"guest_Hirshfeld_moment_muB": 0.0}}, {"form": "interstitial, 0.7 Å from the plane, towards the Ti", "such_places_per_nm2": 0.95, "r²SCAN": {"nearest_site_of_the_clean_cell_A": 1.62, "guest_to_neighbours_A": {"Ti": [2.35, 2.37, 2.5, 2.5, 2.59], "Mo": [2.45, 2.56, 2.83, 2.94]}, "guest_Voronoi_volume_A3": 13.0, "largest_move_of_the_host_A": 0.82, "guest_Hirshfeld_moment_muB": 0.01, "segregation_energy_eV": -3.79}}, {"form": "interstitial, 0.7 Å from the plane, towards the Ti", "such_places_per_nm2": 0.95, "r²SCAN": {"nearest_site_of_the_clean_cell_A": 1.39, "guest_to_neighbours_A": {"Ti": [2.34, 2.36, 2.5, 2.5, 2.62], "Mo": [2.46, 2.57, 2.85, 2.91]}, "guest_Voronoi_volume_A3": 13.1, "largest_move_of_the_host_A": 1.01, "guest_Hirshfeld_moment_muB": 0.0, "segregation_energy_eV": -3.72}}], "lowest_form": {"segregation_energy_eV": {"r²SCAN": -3.81, "PBEsol": -3.58, "RPBE": -3.25}, "agreement": "The methods agree on the sign. In r²SCAN, PBEsol and RPBE the interface binds the guest. They span 0.56 eV, or 15% of the largest."}, "cohesion": {"method": "The cell is parted between its two materials by 13 Å of vacuum, with a dipole correction, and relaxed. The change in the work of separation is the guest's energy on the faces less that in its lowest form at the interface (Rice and Wang's measure), so a positive one strengthens it and a negative one embrittles it. This is ideal brittle parting, with no plasticity, and it matters only as far as the guest gathers there. r²SCAN relaxed 5 of the potential's forms on the faces. The two materials stay joined at the cell's second interface.", "lab_check": "This sort missed its lab check, of the sign of a guest's effect on adhesion. With the guest in the lowest form that counted on either face, r²SCAN (in some cases r²SCAN+rVV10) had the right sign in 12 of 13 cases where it lowers a measured adhesion, and in 6 of 11 where it raises one (3 of 11 before we found values on oxides' faces unsound, and stopped counting them). With the guest kept on the wire's face those were 9 of 13 and 9 of 11. Most of the measurements are loose, and a bare face can be far more reactive than a real one.", "doubts": ["Some of these results are doubtful; see the notes after them."], "with_the_guest_on_the_face_of_the_wire": {"form": "added, 1.7 Å beyond the outermost plane of the face of Mo", "r²SCAN": {"guest_to_neighbours_A": {"Mo": [2.39, 2.39, 2.71, 2.79]}, "largest_move_of_the_host_A": 0.1, "guest_Bader_charge_e": -0.91, "guest_Hirshfeld_moment_muB": 0.0, "change_in_work_function_eV": 0.08, "segregation_energy_eV": -4.68}, "PBEsol": {"guest_Hirshfeld_moment_muB": 0.0}, "RPBE": {"guest_Hirshfeld_moment_muB": 0.0}, "change_in_work_of_separation_eV_per_guest": {"r²SCAN": -0.87, "PBEsol": -0.49, "RPBE": -1.09}, "at_this_coverage": {"r²SCAN": {"J_m2": -0.13, "percent_of_the_clean_work": -2.8}}, "agreement": "The methods agree on the sign. In r²SCAN, PBEsol and RPBE it lowers the work of this parting, which isn't the easiest. They span 0.60 eV, or 55% of the largest."}, "with_the_guest_on_the_face_of_the_other_material": {"form": "added, 1.7 Å beyond the outermost plane of the face of Ti", "r²SCAN": {"guest_to_neighbours_A": {"Ti": [2.39, 2.41, 2.41]}, "largest_move_of_the_host_A": 0.09, "guest_Hirshfeld_moment_muB": 0.06, "change_in_work_function_eV": 0.24, "segregation_energy_eV": -5.05}, "PBEsol": {"guest_Hirshfeld_moment_muB": 0.02}, "RPBE": {"guest_Hirshfeld_moment_muB": 0.05}, "change_in_work_of_separation_eV_per_guest": {"r²SCAN": -1.25, "PBEsol": -0.89, "RPBE": -1.54}, "at_this_coverage": {"r²SCAN": {"J_m2": -0.19, "percent_of_the_clean_work": -4.0}}, "agreement": "The methods agree on the sign. In r²SCAN, PBEsol and RPBE it lowers the work of separation of the interface. They span 0.65 eV, or 42% of the largest.", "on_another_form": "In PBEsol the change is that of another of r²SCAN's forms there, which lies lower in that method."}, "notes_on_the_results": {"doubts": ["In r²SCAN and RPBE, on the faces, the cell without the guest is magnetic, which may be an artefact."]}}, "structure": {"about": "The lowest form at the interface, relaxed in r²SCAN, in Å, from the guest outwards. The interface is normal to z.", "cell": [[0.0, 7.718, 0.0], [-13.643, 0.0, 0.0], [-0.46, 0.285, 22.588]], "atoms": "S 0.00 0.00 0.00; Ti 0.50 -2.25 0.48; Ti -0.91 2.16 0.38; Mo 0.78 1.31 -1.92; Ti 2.44 0.27 0.40; Ti -2.41 -0.39 0.53; Mo -1.05 -1.36 -1.89; Ti 0.51 0.32 2.49; Mo 1.67 -1.25 -1.87; Mo -1.96 1.19 -1.89; Ti 1.63 3.02 0.47; Ti -1.26 -1.87 2.90; Ti -2.00 -3.08 0.40; Ti -2.24 1.02 2.83; Mo -0.13 -0.02 -4.11; Mo 3.49 1.34 -1.83; Ti 3.39 -2.38 0.42; Mo -0.14 3.82 -1.85; Ti -0.20 3.17 2.86; Ti 1.90 -2.68 2.79; Ti -3.69 2.24 0.43; Mo -3.74 -1.40 -1.79; Ti 2.78 2.15 2.75; Ti 3.76 -0.58 2.74; Mo 2.60 0.00 -4.06; Mo 0.77 -2.58 -4.07; Mo -1.04 2.55 -4.08; Mo 4.40 -1.25 -1.82; Mo 2.57 -3.80 -1.84; Mo -2.87 -0.05 -4.06; Mo -2.86 3.74 -1.85; Ti -4.07 -1.32 2.74; Mo 1.70 2.59 -4.09; Ti 4.36 2.67 0.43; Mo -4.68 1.19 -1.82; Ti -0.52 1.11 5.04; Mo -1.97 -2.62 -4.07; Ti 5.28 0.04 0.45; Ti 0.52 -1.68 5.07; Ti -4.68 -2.83 0.44; Ti -5.49 -0.14 0.45; Ti 2.36 0.48 5.00; Ti -3.17 3.66 2.78; Ti -2.61 -0.80 5.13; Mo 3.50 -2.56 -4.02; Ti -5.07 1.38 2.79; Mo -3.77 2.52 -4.03; Ti 1.51 3.28 5.08; Ti 4.72 -3.29 2.76; Mo 0.78 1.27 -6.28; Mo -1.05 -1.31 -6.28; Ti -1.63 -3.67 5.11; Mo 4.42 2.57 -4.02; Ti 3.41 -2.21 5.11; Ti -3.55 1.98 5.13; Ti 5.71 1.72 2.76; Mo 6.23 1.26 -1.81; Mo 1.69 -1.30 -6.28; Mo 5.32 -0.01 -4.02; Mo -1.97 1.27 -6.28; Mo -4.68 -2.62 -4.02; Ti 6.20 -2.60 0.43; Mo 5.31 -3.85 -1.82; Mo -6.49 -1.33 -1.80; Mo -5.59 -0.04 -4.01; Ti -6.48 2.47 0.43; Mo -5.60 3.78 -1.81; Ti 4.33 2.77 5.07; Ti 6.67 -0.99 2.75; Mo 3.51 1.27 -6.27; Ti 5.28 0.10 5.07; Ti 0.84 0.08 7.31; Mo -0.14 -3.87 -6.28; Ti -4.50 -3.01 5.09; Mo -3.79 -1.31 -6.27; Ti -5.47 -0.31 5.08; Ti -6.04 -3.67 2.78; Ti -1.22 -1.78 7.39; Mo 4.42 -1.30 -6.26; Ti -2.20 1.05 7.42; Mo 2.60 -3.87 -6.27; Mo 6.23 -2.59 -4.01; Ti -0.20 3.01 7.30; Mo -2.88 -3.88 -6.27; Mo -4.70 1.26 -6.26; Mo -6.50 2.54 -4.02; Ti 1.86 -2.85 7.38; Ti 2.85 2.06 7.40; Ti 3.80 -0.67 7.40; Ti 6.24 -2.61 5.08; Mo -0.14 -0.01 -8.49; Ti -6.45 2.41 5.09; Ti -4.12 -1.24 7.41; Mo 2.61 -0.01 -8.49; Mo 0.78 -2.58 -8.49; Ti -3.17 3.78 7.42; Mo 6.23 1.27 -6.25; Mo -1.06 2.56 -8.49; Mo -2.88 -0.02 -8.50; Mo 1.69 2.56 -8.49; Ti -5.07 1.42 7.40; Mo 5.33 -3.87 -6.26; Mo -1.97 -2.59 -8.50; Mo -6.50 -1.31 -6.26; Mo -5.60 -3.88 -6.26; Ti 4.76 -3.37 7.39; Ti 5.72 1.68 7.39; Mo 3.51 -2.58 -8.50; Mo -3.79 2.55 -8.50; Mo -0.60 0.26 9.66; Mo 4.42 2.57 -8.50; Mo 2.13 0.34 9.68; Mo 0.30 -2.29 9.65; Ti 6.67 -0.98 7.40; Mo 5.33 0.00 -8.50; Mo -4.70 -2.59 -8.50; Mo 1.21 2.88 9.66; Mo -5.60 -0.01 -8.51; Mo -1.52 2.81 9.69; Ti -6.02 -3.64 7.40; Mo -3.32 0.19 9.67; Mo -2.43 -2.37 9.70; Mo 3.04 -2.21 9.68; Mo 0.77 1.28 -10.68; Mo 4.85 0.35 9.64; Mo -1.04 -1.32 -10.70; Mo 3.94 2.94 9.65; Mo 6.23 -2.58 -8.50; Mo 1.67 -1.28 -10.69; Mo -4.23 2.77 9.65; Mo -1.95 1.25 -10.71; Mo -6.51 2.56 -8.51; Mo -5.14 -2.35 9.64; Mo 3.49 1.30 -10.72; Mo -0.13 -3.88 -10.68; Mo -6.05 0.26 9.63; Mo 5.76 -2.25 9.63; Mo -3.78 -1.31 -10.73; Mo 2.58 -3.84 -10.71; Mo 4.41 -1.27 -10.73; Mo -2.87 -3.89 -10.72; Mo -4.69 1.27 -10.74; Mo -6.96 2.86 9.63; Mo 6.23 1.29 -10.75; Mo 5.32 -3.85 -10.74; Mo -6.51 -1.29 -10.75; Mo -5.60 -3.87 -10.75"}, "notes_on_the_results": {"doubts": ["A form at the interface that relaxed about 0.2 eV lower isn't counted, since in it the guest had moved into a grain."]}, "run_times": ["relaxations with the learned potential PET-MAD, which propose the guest's sites, 3 runs (128 to 146 atoms): 98 to 508 s each on 16 vCPUs (AMD EPYC).", "r²SCAN relaxation, 16 runs (128 to 147 atoms): 177 to 1,389 s each on 8 vCPUs (AMD EPYC, Intel Xeon).", "r²SCAN single point, with a search for lower electronic states, in the DFT code, 5 runs (128 to 147 atoms): 340 to 6,063 s each on 16 vCPUs (AMD EPYC, AMD EPYC 9755, Intel Xeon, Intel Xeon 6975P-C).", "r²SCAN single point, with a search for lower electronic states, in the DFT code, 2 runs (128 to 146 atoms): 34 to 49 s each on one H200.", "PBEsol stresses of the perfect crystal, for its lattice, in the DFT code (1 atoms): 5 s on 16 vCPUs (AMD EPYC).", "PBEsol single point, with a search for lower electronic states, in the DFT code, 2 runs (128 to 147 atoms): 182 to 391 s each on 16 vCPUs (AMD EPYC).", "PBEsol single point, with a search for lower electronic states, in the DFT code, 2 runs (128 to 146 atoms): 19 to 21 s each on one H200.", "RPBE stresses of the perfect crystal, for its lattice, in the DFT code (1 atoms): 4 s on 16 vCPUs (AMD EPYC).", "RPBE single point, with a search for lower electronic states, in the DFT code, 2 runs (128 to 147 atoms): 190 to 603 s each on 16 vCPUs (AMD EPYC).", "RPBE single point, with a search for lower electronic states, in the DFT code, 5 runs (128 to 147 atoms): 17 to 51 s each on one H100.", "RPBE single point, with a search for lower electronic states, in the DFT code (146 atoms): 21 s on one H200.", "r²SCAN relaxation (146 atoms): 26 s on one H200.", "r²SCAN relaxation, 5 runs (147 atoms): 911 to 2,135 s each on 16 vCPUs (AMD EPYC, Intel Xeon).", "r²SCAN relaxation (146 atoms): 37 s on one H100.", "r²SCAN single point, with a search for lower electronic states, in the DFT code, 4 runs (147 atoms): 60 to 62 s each on one H100.", "PBEsol single point, with a search for lower electronic states, in the DFT code, 4 runs (146 to 147 atoms): 31 to 83 s each on one H100."]}